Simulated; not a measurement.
{"formula": "AuIn5Te8", "space_group": "C2", "property": "band gap under pressure", "method": {"name": "r²SCAN+rVV10, from cells of slightly less and more volume with the shape and atoms relaxed, at 0 K", "program": "dft", "known_error": "In our tests of r²SCAN on nine mostly stiff crystals without moments, the gap's dE/d ln V was on average 1.0 eV from the measured one and its dE/dP 7 meV per GPa, though a soft crystal's error per GPa can be many times that."}, "notes": ["The remaining notes are on the crystal's structure and ground state.", "The ground state's two gaps alone don't show whether spin–orbit coupling has inverted the bands.", "Without spin–orbit coupling, a narrow gap in r²SCAN+rVV10 of a compound of Sb, Te, Hg or Tl can be too wide as well as too narrow.", "With spin–orbit coupling a gap in r²SCAN+rVV10 is usually too narrow, unless the bands are inverted, so it needn't be nearer the real one than the gap without."], "caution": "Some of these results are doubtful; see the notes after them.", "structure": {"cell": {"a": 8.832, "b": 12.441, "c": 8.834, "beta": 90.15}, "sites": [["Au", "2a", 0, 0, 0], ["In", "2a", 0, 0.485, 0], ["In", "2b", 0, 0.0086, 0.5], ["In", "2b", 0, 0.4952, 0.5], ["In", "4c", 0.2367, 0.2466, 0.2431], ["Te", "4c", 0.0194, 0.6331, 0.2474], ["Te", "4c", 0.034, 0.1334, 0.7575], ["Te", "4c", 0.2396, 0.8619, 0.0261], ["Te", "4c", 0.2453, 0.8603, 0.4751]], "relaxed_in": "r²SCAN+rVV10", "starting_structure": "a guess, made by putting other elements into another crystal's structure, and relaxing or resizing it with learned potentials"}, "values": {"gap_slope_with_pressure_meV_per_GPa": 15.8, "gap_slope_with_log_volume_eV": -0.47, "least_direct_gap_slope_with_log_volume_eV": -0.47, "hydrostatic_bulk_modulus_GPa": 29.8}, "ground_state": {"method": "r²SCAN+rVV10", "program": "dft", "energy_above_hull_meV_per_atom": 0, "band_gap_eV": 0.37, "band_gap_with_spin_orbit_eV": 0.24, "magnetic_order": "none"}, "notes_on_the_results": {"notes": ["With 1% less and more volume (steps of 0.01 in ln V), and the shape and atoms relaxed, the pressure changes by +0.30 and −0.29 GPa, which is a bulk modulus of 29.8 GPa. Each 1% of volume changes a by 0.34%, b by 0.33% and c by 0.34%, and the angles too.", "The r²SCAN+rVV10 gap changes by +4 meV when squeezed and by −5 meV when stretched, so dE/d ln V is −0.47 eV and dE/dP is 15.8 meV per GPa.", "The gap stays direct, so the least direct gap has nearly the same slope.", "A slope of under 1 eV in the volume is within the method's error, so even its sign is unsure.", "Spin–orbit coupling may invert the bands, and these values, which leave it out, could then be far off."]}, "run_times": {"this_property": ["r²SCAN+rVV10 relaxation in a fixed cell, 7 runs (14 atoms, 72 k-points): from 17 s (1 step) to 48 s (5 steps) on 16 vCPUs (AMD EPYC), summing to 3.6 min.", "r²SCAN+rVV10 single point with band energies, 3 runs (14 atoms, 48 k-points, bands at 50 k-points): 20 to 26 s each on 16 vCPUs (AMD EPYC), summing to 68 s.", "Together these used 77 vCPU-minutes."]}}